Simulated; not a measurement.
{"material": "amorphous Al₄₁Si₂₆Ca₂₄B₉ oxide", "family": "silicate glasses and oxynitrides", "design": {"base": "Al", "second": "B", "second_percent": 9, "third": "Si", "third_percent": 26, "fourth": "Ca", "fourth_percent": 24, "nitrogen": 0}, "nominal_atomic_percent": {"Al": 16.33, "B": 3.59, "Ca": 9.56, "O": 60.16, "Si": 10.36}, "method": "One cell of this glass, which learned potentials quenched from the melt and DFT then relaxed. One cell's values scatter about the glass's. Springs kept the hot anions from pairing. So fast a quench leaves more disorder than a real glass has, and the composition may really crystallise or unmix. VASP then calculated the cells in r²SCAN+rVV10 at one k-point, without spin. A cell counts as relaxed if no force is over 0.15 eV/Å. A learned potential proposes how the ions follow a strain or a field, and directions in which it slides are pinned. That can leave one cell's modulus a fifth too high. The moduli are Voigt's averages, an upper bound. Neighbours are counted within 1.32 times the cation's usual distance to its three nearest anions, and their means are over the cations. The mean bond length averages each kind of bond's median. The formation energy is from the elements' crystals and molecules, whose runs had their own cutoff and k-meshes, with no correction. The electrons' responses are plain r²SCAN's. The spectrum is of independent electrons on a finer mesh, with the empty bands raised by HSE06's shift. Tauc's line is fitted where α is 30,000 to 200,000 per cm, and no gap is given where it ends well below the cells' lowest transitions. The index is at 633 nm, from ε∞ in a finite field, with that spectrum's dispersion.", "check_against_measurements": {"summary": "Against measurements on dense films and bulk glasses of oxides and oxynitrides, this method's mean error, and its root-mean-square error in a change, were: density 1% low and 5% (45 cases); Young's modulus 18% low and 21% (29 cases); index 1% high and 3% (34 cases); dielectric constant κ 3% low and 37% (76 cases); Tauc gap 13% low and 23% (31 cases, and 1 with no value). Over amorphous materials of all sorts, they were 1% high and 2% for 50 bond lengths, and 1% high and 13% for 53 coordination numbers. No formation energy or thermal conductivity was compared.", "properties": {"density": {"bar": "met", "least_change_taken_as_resolved": "12%"}, "Young's modulus": {"bar": "missed, with an error in a change of 21% (23% among films), against a bar of 11% and 64% for predicting no change", "least_change_taken_as_resolved": "26%"}, "refractive index": {"bar": "missed, with an error in a change of 4.1% among films, against a bar of 3.5% and 19% for predicting no change", "least_change_taken_as_resolved": "7%"}, "dielectric constant κ": {"bar": "missed, with an error in a change of 37% (45% among films), against a bar of 15% and 90% for predicting no change", "least_change_taken_as_resolved": "57%"}, "Tauc gap": {"bar": "missed, with an error in a change of 23%, against a bar of 9% and 39% for predicting no change", "least_change_taken_as_resolved": "26%"}, "mean bond length": {"bar": "missed, with an error in a change of 2.7% among films, against a bar of 2% and 22% for predicting no change", "least_change_taken_as_resolved": "4%"}, "mean coordination number": {"bar": "missed, with an error in a change of 13% (15% among films), against a bar of 10% and 69% for predicting no change", "least_change_taken_as_resolved": "17%"}}}, "atoms_in_the_cell": {"Al": 16, "B": 4, "Ca": 9, "O": 59, "Si": 10}, "density_g_per_cm3": 2.739, "youngs_modulus_gpa": 69.961, "mean_coordination": 4.538, "mean_bond_length_angstrom": 1.918, "formation_energy_ev_per_atom": -3.147, "bulk_modulus_gpa": 54.894, "shear_modulus_gpa": 27.168, "failures": [], "structure_from_the_learned_potential": {"cubic_cell_side_angstrom": 10.765, "positions_angstrom": {"Al": [[2.667, 10.04, 1.985], [2.94, 6.859, 8.705], [2.473, 3.568, 1.327], [8.678, 6.903, 10.084], [9.912, 4.095, 5.275], [4.206, 9.745, 3.961], [7.549, 2.848, 3.463], [0.737, 10.048, 5.783], [4.032, 3.271, 6.721], [8.561, 3.712, 10.649], [9.15, 10.298, 0.008], [4.809, 6.437, 5.828], [6.539, 5.182, 1.206], [8.975, 9.754, 7.965], [2.685, 7.595, 0.996], [10.592, 3.663, 2.39]], "B": [[4.168, 5.06, 10.356], [2.585, 8.143, 6.426], [6.655, 2.805, 6.365], [7.354, 1.229, 8.129]], "Ca": [[6.378, 5.107, 8.662], [0.948, 9.06, 9.063], [0.651, 5.359, 10.533], [1.547, 7.066, 3.96], [4.911, 3.975, 3.971], [5.839, 8.78, 0.28], [4.088, 0.189, 9.159], [8.611, 9.738, 3.601], [0.665, 1.671, 7.665]], "O": [[2.953, 4.777, 0.099], [5.785, 3.476, 7.208], [7.539, 2.459, 0.464], [3.482, 7.559, 5.598], [9.53, 9.44, 1.51], [0.723, 4.923, 5.589], [1.359, 8.427, 5.878], [10.482, 10.654, 4.506], [10.275, 2.35, 5.59], [1.377, 0.019, 1.221], [1.328, 4.587, 2.192], [3.994, 1.468, 7.442], [2.61, 9.196, 3.514], [7.29, 1.677, 6.849], [6.118, 6.86, 1.605], [3.621, 6.809, 2.304], [7.405, 10.58, 0.281], [0.35, 2.103, 3.035], [1.141, 7.903, 1.76], [5.45, 9.187, 8.818], [5.429, 6.304, 4.179], [6.344, 1.394, 9.086], [1.785, 5.953, 7.824], [8.446, 0.543, 8.524], [2.344, 3.383, 7.28], [4.063, 4.899, 5.979], [2.05, 7.268, 10.152], [5.446, 8.755, 3.2], [10.012, 3.838, 0.744], [1.653, 2.474, 0.241], [3.975, 0.308, 2.679], [9.635, 6.069, 8.859], [1.965, 0.497, 6.076], [3.847, 2.309, 5.164], [6.862, 3.215, 5.094], [3.869, 2.893, 2.123], [6.129, 1.752, 2.969], [5.333, 4.545, 0.055], [10.239, 0.865, 10.469], [9.797, 6.988, 0.673], [2.833, 8.376, 7.775], [9.389, 8.975, 9.551], [8.628, 1.379, 3.63], [10.546, 10.079, 7.274], [5.837, 6.98, 7.155], [1.776, 0.394, 9.392], [3.574, 9.1, 0.74], [9.931, 7.771, 3.401], [6.79, 4.214, 2.575], [7.115, 7.395, 9.398], [5.162, 1.128, 0.528], [7.829, 5.349, 0.021], [8.887, 4.812, 6.528], [4.297, 5.926, 9.271], [7.677, 8.89, 7.22], [9.327, 4.017, 3.621], [0.132, 3.99, 8.038], [4.423, 10.43, 5.501], [8.449, 3.709, 8.88]], "Si": [[3.55, 0.926, 5.977], [1.07, 0.997, 0.003], [10.174, 1.488, 4.183], [5.128, 7.185, 2.87], [10.272, 8.004, 1.855], [1.368, 4.629, 7.053], [6.694, 1.243, 10.685], [4.819, 1.58, 2.112], [9.413, 4.687, 8.025], [6.475, 8.195, 8.064]]}}, "structure_relaxed_by_dft": {"cubic_cell_side_angstrom": 10.769, "positions_angstrom": {"Al": [[2.661, 10.038, 1.987], [2.938, 6.875, 8.71], [2.473, 3.582, 1.337], [8.688, 6.913, 10.08], [9.917, 4.1, 5.271], [4.209, 9.75, 3.956], [7.562, 2.85, 3.469], [0.734, 10.056, 5.789], [4.045, 3.265, 6.723], [8.564, 3.706, 10.638], [9.14, 10.309, 0.003], [4.81, 6.441, 5.824], [6.558, 5.179, 1.204], [8.987, 9.757, 7.971], [2.683, 7.591, 0.99], [10.59, 3.659, 2.383]], "B": [[4.173, 5.076, 10.374], [2.573, 8.148, 6.434], [6.669, 2.799, 6.378], [7.355, 1.221, 8.151]], "Ca": [[6.377, 5.116, 8.672], [0.955, 9.088, 9.093], [0.644, 5.364, 10.566], [1.529, 7.096, 3.962], [4.931, 3.968, 3.979], [5.839, 8.778, 0.279], [4.084, 0.194, 9.168], [8.614, 9.734, 3.599], [0.689, 1.679, 7.661]], "O": [[2.954, 4.784, 0.106], [5.795, 3.469, 7.226], [7.533, 2.465, 0.459], [3.472, 7.553, 5.613], [9.53, 9.448, 1.504], [0.73, 4.919, 5.574], [1.345, 8.432, 5.882], [10.484, 10.659, 4.513], [10.284, 2.353, 5.586], [1.375, 0.009, 1.214], [1.311, 4.6, 2.185], [4.001, 1.465, 7.443], [2.611, 9.198, 3.519], [7.306, 1.669, 6.867], [6.124, 6.857, 1.595], [3.625, 6.802, 2.29], [7.393, 10.58, 0.296], [0.351, 2.102, 3.026], [1.142, 7.909, 1.752], [5.447, 9.192, 8.829], [5.434, 6.31, 4.177], [6.333, 1.388, 9.1], [1.819, 5.958, 7.797], [8.437, 0.522, 8.563], [2.357, 3.381, 7.278], [4.083, 4.894, 5.983], [2.039, 7.268, 10.154], [5.438, 8.756, 3.187], [10.009, 3.834, 0.741], [1.652, 2.483, 0.261], [3.968, 0.307, 2.683], [9.647, 6.061, 8.868], [1.982, 0.482, 6.073], [3.863, 2.303, 5.163], [6.876, 3.208, 5.105], [3.861, 2.901, 2.136], [6.125, 1.764, 2.98], [5.34, 4.553, 0.06], [10.234, 0.874, 10.487], [9.79, 6.99, 0.677], [2.82, 8.394, 7.787], [9.392, 8.971, 9.558], [8.631, 1.373, 3.624], [10.558, 10.108, 7.288], [5.829, 6.993, 7.157], [1.772, 0.419, 9.398], [3.571, 9.1, 0.742], [9.947, 7.785, 3.402], [6.805, 4.219, 2.581], [7.123, 7.396, 9.391], [5.152, 1.135, 0.541], [7.836, 5.346, 0.004], [8.897, 4.821, 6.519], [4.303, 5.96, 9.296], [7.681, 8.903, 7.223], [9.324, 3.997, 3.619], [0.143, 3.994, 8.016], [4.449, 10.429, 5.496], [8.462, 3.698, 8.87]], "Si": [[3.567, 0.917, 5.975], [1.062, 1.009, 0.011], [10.179, 1.484, 4.178], [5.132, 7.181, 2.86], [10.277, 8.014, 1.85], [1.385, 4.633, 7.037], [6.686, 1.242, 10.702], [4.812, 1.584, 2.126], [9.423, 4.686, 8.018], [6.476, 8.206, 8.064]]}}, "run_times": ["melt and quench on the learned potential PET-MAD-S 1.6 (with VASP's single points, to correct its pressure), 6 runs (98 to 103 atoms): 5,513 to 8,868 s each on 4 vCPUs (AMD EPYC).", "r²SCAN+rVV10 relaxation in VASP, 6 runs (98 to 103 atoms): 244 to 681 s each on 16 vCPUs (AMD EPYC, Intel Xeon).", "r²SCAN response to a field in VASP, 4 runs (98 to 103 atoms): 1,260 to 1,904 s each on 16 vCPUs (AMD EPYC).", "r²SCAN+rVV10 force constants in VASP, 4 runs (98 to 103 atoms): 522 to 1,172 s each on 16 vCPUs (AMD EPYC, Intel Xeon).", "r²SCAN+rVV10 elastic constants in VASP, 6 runs (98 to 103 atoms): 703 to 1,214 s each on 16 vCPUs (AMD EPYC, Intel Xeon).", "HSE06 levels in VASP, 4 runs (98 to 103 atoms): 114 to 200 s each on 16 vCPUs (AMD EPYC).", "r²SCAN optical spectrum in VASP, 4 runs (98 to 103 atoms): 439 to 670 s each on 16 vCPUs (AMD EPYC)."]}